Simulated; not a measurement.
{"formula": "InAl3As4", "space_group": "P-43m", "property": "phonon-limited carrier mobility", "of": {"carriers": "electrons"}, "method": {"name": "An attempt at the iterated Boltzmann equation with all phonons and electron–phonon matrix elements in PBEsol at the structure given, dipoles and quadrupoles included, on bands that our own script fitted to HSE06's, with spin–orbit coupling in the bands but not in the permittivities", "program": "ABINIT 10.8.3, and our DFT code for HSE06's bands"}, "notes": ["The mobility is the ordered model's. Order can split the bands' edges, and scattering by disorder is left out, so the disordered alloy's may be several times lower.", "The remaining notes are on the crystal's structure and ground state.", "The gap in r²SCAN is typically 20 to 30% too narrow, by our tests."], "caution": "Some of these results are doubtful; see the notes after them.", "structure": {"cell": {"a": 5.78}, "sites": [["In", "1a", 0, 0, 0], ["Al", "3c", 0, 0.5, 0.5], ["As", "4e", 0.2606, 0.2606, 0.2606]], "relaxed_in": "r²SCAN", "starting_structure": "an ordered model of a disordered alloy, made by putting other elements into a structure from the Materials Project or the Crystallography Open Database and relaxing it with the learned potential PET-OMat"}, "values": {"drift_mobility_300K_cm2_per_V_s": null}, "ground_state": {"method": "r²SCAN", "program": "our DFT code", "energy_above_hull_meV_per_atom": 11, "magnetic_order": "none"}, "notes_on_the_results": {"notes": ["No value is given, since our fit of PBEsol's bands to HSE06's misses some of HSE06's levels near the edge by too much.", "The run's numbers follow all the same, and may be far off. Its mobility at 300 K came out at 270 cm²/(V s).", "The electrons lie in one valley at Γ. The band's next minimum is 0.12 eV further from the gap, in one valley at R. The band nearest the gap holds 88% of the electrons, and the next bands hold the rest.", "Averaged over the electrons at 300 K, their conductivity mass is 0.50 mₑ and their density-of-states mass 1.12 mₑ. The mobility and that conductivity mass imply that they lose their momentum every 78 fs.", "With PBEsol's gap widened by 0.88 eV, and without spin–orbit coupling, the electronic permittivity is 8.8 and the static one 11.0. The difference between their inverses, 0.022, and the polar phonons' energy set how strongly those of long wavelength scatter. The highest phonon has 47 meV. At shorter wavelengths the scattering keeps more of PBEsol's own screening.", "With a third as many wavevectors for the carriers, the mobility is 5% higher."], "on_the_method": {"known_error": "It leaves out defects, dopants, polarons and two-phonon scattering, and our tests, in which ten mobilities came out 0.7 to 3.2 times those measured, had no run that failed a check, as this one did."}}, "run_times": {"this_property": ["ABINIT, PBEsol search for band valleys with its ground state (8 atoms, bands with spin–orbit coupling): 7.6 min on 32 vCPUs (AMD EPYC).", "ABINIT, PBEsol DFPT electron–phonon coupling with its ground state and iterative Boltzmann mobilities (8 atoms, 3×3×3 q-mesh, k-meshes up to 36×36×36 near the band edge, bands with spin–orbit coupling): 37 min on 60 vCPUs (Intel Xeon)."]}}